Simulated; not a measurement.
{"formula": "KNa2GaO3", "space_group": "Pnma", "property": "lattice thermal conductivity", "of": {"temperature_K": 600}, "method": {"name": "the phonons' Boltzmann equation with three-phonon, four-phonon and isotope scattering, and wave-like tunnelling between branches, on forces from r²SCAN", "program": "The DFT code, phono3py 4.13 and FourPhonon 1.3, with our own scripts for the force constants", "known_error": "In our tests near 300 K, some in PBEsol, crystals that were too anharmonic for this method or had imaginary modes came out at 0.3 to 4 times the measured value."}, "notes": ["K and Na are ordered here on sites with like surroundings, over which a real sample may mix them at random. The conductivity is the ordered model's. Scattering by disorder is left out, so the disordered alloy's may be several times lower, above all where it mixes unlike masses.", "An element's sites are numbered in the order in which the structure lists them.", "Wavevectors q are in the reciprocal axes of the conventional cell.", "The remaining notes are on the crystal's structure and ground state.", "The gap in r²SCAN is typically 20 to 30% too narrow, by our tests."], "caution": "Some of these results are doubtful; see the notes after them.", "structure": {"cell": {"a": 6.486, "b": 6.131, "c": 10.15}, "sites": [["K", "4c", 0.1592, 0.25, 0.4653], ["Na", "8d", 0.0108, 0.0095, 0.769], ["Ga", "4c", 0.169, 0.25, 0.0103], ["O", "4a", 0, 0, 0], ["O", "4c", 0.2799, 0.25, 0.1753], ["O", "4c", 0.3289, 0.25, 0.8623]], "relaxed_in": "r²SCAN", "starting_structure": "a calculated one from the Materials Project"}, "values": {"conductivity_W_per_m_K": null}, "ground_state": {"method": "r²SCAN", "program": "dft", "energy_above_hull_meV_per_atom": 0, "magnetic_order": "none"}, "notes_on_the_results": {"notes": ["The conductivity isn't settled, since at 600 K the calculated widths of its phonons are on average 16.7% of their frequencies, counting none as over 100%, and we trust this perturbation theory only up to 8%. Without four-phonon scattering, whose calculated rates are unsure once they are so high, the mean width would be 9.4%. The fitted force constants give no imaginary phonon.", "The solution itself came to 1.17 W/(m K), as a mean over directions. That and the figures below may be far off, and count as no values. In our tests, crystals that were too anharmonic mostly came out at 0.4 to 0.9 times their measured conductivities, but CuI at 4 times. The force constants were fitted to the forces in 50 randomly displaced supercells, with Born charges found by perturbation theory with r²SCAN.", "By direction, the solution came to 1.05 W/(m K) along a, 1.46 along b and 1.01 along c.", "The heat capacity is 2.74 MJ/(m³ K). In displacements as large as classical thermal motion's, the cubic forces are 30% of the harmonic ones. The strongest bonds set that figure, which says little of a loosely held atom. Over all the modes, most of which carry little heat, the phonons' widths are on average 16.7% of their frequencies, and would be 9.4% without four-phonon scattering. Four-phonon collisions make 32% of the scattering of those that carry the heat.", "Half of the heat is carried by phonons below 53 cm⁻¹, and nine tenths below 329, in a spectrum that reaches 760 and whose widest gap runs from 406 to 602. Half is carried by free paths of over 5.1 nm, in modes that hold 0.43% of the heat capacity. Half is carried by phonons that are faster than 2.9 km/s, and half by those that live longer than 1.4 ps. These medians follow whichever modes still carry the heat, so more scattering can raise them.", "By frequency, in steps of 100 cm⁻¹ from zero, the shares of the heat are 69, 9, 10, 5, 0, 0 and 4%, with 3% above 700. By branch, counted from the lowest at each wavevector, the first 6 carry 22, 22, 13, 3, 3 and 2%, and the other 78 together 35%.", "These are the 8 modes with the largest shares of the heat on this mesh of 245 wavevectors, each with its number of equivalent wavevectors, its frequency, speed and lifetime, and their joint share: branch 1 at q = (0, 1/7, 0), ×2, 26 cm⁻¹, 3.3 km/s, 16 ps, 5.9%; branch 3 at q = (0, 1/7, 0), ×2, 46 cm⁻¹, 5.5 km/s, 4.5 ps, 4.8%; branch 2 at q = (1/7, 1/7, 1/5), ×8, 41 cm⁻¹, 3.1 km/s, 4.5 ps, 4.4%; branch 1 at q = (0, 1/7, 1/5), ×4, 31 cm⁻¹, 2.9 km/s, 7.1 ps, 3.4%; branch 1 at q = (1/7, 1/7, 0), ×4, 34 cm⁻¹, 3.1 km/s, 6.0 ps, 3.3%; branch 1 at q = (0, 0, 1/5), ×2, 22 cm⁻¹, 3.1 km/s, 11 ps, 2.9%; branch 2 at q = (1/7, 1/7, 0), ×4, 35 cm⁻¹, 3.1 km/s, 5.3 ps, 2.9%; branch 2 at q = (0, 0, 1/5), ×2, 22 cm⁻¹, 3.3 km/s, 9.1 ps, 2.9%. The modes nearest Γ also stand for the longer waves that the mesh misses, so their shares, and those of the lowest frequencies, depend on the mesh. The four-phonon rates are sampled at random, so the lifetime and share of a mode that is scattered mostly that way can be far off.", "It would be 23% higher without four-phonon scattering, the same with one isotope of each element, and the same by relaxation times, which treat every collision as resisting the flow. Tunnelling between modes gives 60% of it, or 0.70 W/(m K), which is left out of the shares of the heat above. Our own correction for the longest sound waves, which phono3py's mesh samples poorly, gives 7% of the conductivity. In grains of 100 nm, whose walls scatter every phonon, it is 1.12 W/(m K), or 96% as much. That includes 0.70 W/(m K) of tunnelling, which was calculated again with the walls' scattering added to the modes' widths. Of the heat in those grains, tunnelling aside, half is carried below 56 cm⁻¹ and nine tenths below 344, and the lowest three branches carry 52%. With tunnelling, the conductivity within such a grain is 1.02 W/(m K) along a, 1.38 along b and 0.97 along c. Tunnelling isn't calculated again for the mean values without four-phonon scattering and with one isotope of each element, but is held at 0.70 W/(m K).", "By the fitted force constants, the lowest optical mode at Γ is 46 cm⁻¹, moving the atoms mostly along b, with 64% of its kinetic energy on K, 22% on O (20% on O1) and 12% on Ga; and the lowest mode of the waves that double the cell, at q = (0, 0, 1/2), is 42 cm⁻¹, moving the atoms mostly along b, with 51% of its kinetic energy on K, 20% on Ga, 16% on O (16% on O1) and 13% on Na. A mode can be low because its atoms are heavy, so these shares needn't show which atom is held most loosely.", "At 600 K its phonons are strongly damped. Heat then also shifts their frequencies, which is left out, and can change the value by a third or more.", "A separate calculation of its harmonic spectrum, by frozen waves, found no imaginary mode at its own wavevectors."]}, "run_times": {"this_property": ["Drawing of randomly displaced supercells: 3 s on 4 vCPUs (AMD EPYC).", "r²SCAN single point, 46 runs: from 7 s (140 atoms, 1 k-point) to 39 s (140 atoms, 6 k-points) on 16 vCPUs (AMD EPYC), summing to 12 min.", "r²SCAN single point, 8 runs: from 26 s to 28 s (both of those: 84 atoms, 2 k-points) on 4 vCPUs (AMD EPYC), summing to 3.6 min.", "r²SCAN DFPT permittivity and Born charges with their ground state (28 atoms, 24 k-points, further k-points of its own for the field's response): 32 s on 16 vCPUs (AMD EPYC).", "phono3py and FourPhonon, phonon Boltzmann transport with three-phonon scattering and randomly sampled four-phonon processes, after a fit of force constants to given forces (28 atoms, 245 three-phonon q-points): 6.0 min on 16 vCPUs (AMD EPYC).", "Together these used 5.2 vCPU-hours."]}}